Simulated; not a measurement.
{"formula": "LaY3", "space_group": "P6_3/mmc", "property": "magnetic ground state among collinear orders", "method": {"name": "r²SCAN", "program": "dft", "known_error": "On metals with no moment on V to Ni or in an f shell in our tests, it told rightly whether a magnet has a net moment or is an antiferromagnet in 4 of 7, gave moments to 7 of 18 that have no magnetic order, and made weak magnets' moments several times too large. Its competing phases and elements may have used any of our builds. Put on one zero, their energies agreed within 0.13 meV per atom in nine of ten, but about one magnetic run in fifty ended in another state."}, "notes": ["The moments are spins alone, and a site's is that within a sphere whose radius is about 0.4 of its atom's shortest bond.", "r²SCAN can give a metal moments that are too large, or that the real one lacks, and can choose the wrong order."], "caution": "Some of these results are doubtful; see the notes after them.", "values": {"magnetic_order": "ferromagnetic", "kind_of_order_is_decided_in_this_method": false, "net_moment_μB_per_formula_unit": 2.72, "magnetisation_T": 0.22, "site_moments_μB": {"La": 0.4, "Y": 0.41}, "spin_polarisation_at_fermi_level_percent": -3, "list_of_orders": [{"order": "parallel spins", "energy_meV_per_magnetic_atom": 0}, {"order": "spins opposed in 1/3 of the Y–Y pairs at 3.63 Å, none at 3.79 Å and half at 5.13 Å (0.3 μB on La and 0.3 μB on Y)", "energy_meV_per_magnetic_atom": 2.2}, {"order": "spins opposed in none of the Y–Y pairs at 3.63 Å, 2/3 at 3.79 Å and none at 5.13 Å (0.1 μB on La and 0.3 μB on Y)", "energy_meV_per_magnetic_atom": 11.4}, {"order": "spins opposed in all of the Y–Y pairs at 5.13 Å (0.4 μB on only 1/3 of the Y)", "energy_meV_per_magnetic_atom": 15.0}]}, "structure": {"cell": {"a": 7.411, "c": 5.933}, "sites": [["La", "2c", "1/3", "2/3", 0.25], ["Y", "6h", 0.8368, 0.6736, 0.25]], "relaxed_in": "r²SCAN", "starting_structure": "a calculated one from the Alexandria database"}, "ground_state": {"method": "r²SCAN", "program": "dft", "energy_above_hull_meV_per_atom": 26}, "notes_on_the_results": {"notes": ["By their coarse meshes of k-points, the list's energies can be several meV off.", "The polarisation is averaged over about 0.1 eV, and is negative since it favours the minority spin.", "Learned potentials relaxed some other structures of this formula and put them higher, and DFT didn't calculate them, so one may still be lower.", "The magnetic order is undecided, since the lowest states are too close to rank with confidence. One of them has opposed spins and no net moment, and the values are for another.", "This is the lowest state found from 32 collinear starts. The list's distances and energies, per La or Y atom, are from rougher runs with fewer k-points, on the structure relaxed from parallel spins. With the two compared states relaxed and with the full k-points, the best other state lies 1.3 meV per La or Y atom higher. The list leaves out the state without moments, which lies at +31."]}}